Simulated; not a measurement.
{"formula": "Ce3BiO4", "space_group": "P4/mmm", "property": "relaxed structure and formation energy", "method": {"name": "r²SCAN+U (U = 1 eV on Ce)", "program": "dft", "known_error": "On oxides and halides of Ce and uranium in our tests, it missed measured formation enthalpies by 0.04 eV per atom on average."}, "notes": ["A learned potential took the relaxation's first steps, and DFT finished it. No distortion of lower symmetry was looked for, except any that an order of spins or orbitals brings, so the crystal may be unstable against one.", "The values with spin–orbit coupling rest on a further run, with no atom moved and the spins started along c. All the others leave it out. Without spin–orbit coupling, the formation energy of a compound of Pb or Bi is probably too low.", "The hull is built from a list of measured and predicted phases of these elements, in the same method. Most of those were relaxed by a learned potential and then loosely by DFT, which in a few left the potential's cell as it was.", "The energies of the metals with a U, and of O₂, F₂ and Cl₂, each have a shift that is fitted to measured formation enthalpies.", "The states at the Fermi level are averaged over about 0.1 eV.", "A label such as Ce1 counts that element's sites, in the structure's order.", "The formation energy is relative to Ce's fitted energy, rhombohedral Bi and O₂'s fitted energy.", "Our list of phases has no other structure of this formula, so none was compared.", "The formation energy isn't corrected for spin–orbit coupling.", "r²SCAN+U can choose the wrong magnetic order, or give one to a crystal that really has none."], "caution": "Some of these results are doubtful; see the notes after them.", "values": {"formation_energy_eV_per_atom": -3.296, "energy_above_hull_meV_per_atom": 2, "band_gap_eV": 0.0, "states_at_fermi_level_per_eV_per_atom": 0.6, "unenhanced_sommerfeld_coefficient_mJ_per_K2_per_mol_of_atoms": 1.41, "density_g_per_cm3": 7.41, "volume_Å3_per_atom": 19.43, "magnetic_order": "ferromagnetic", "kind_of_order_is_decided_in_this_method": false, "net_moment_μB_per_formula_unit": 2.13, "band_gap_with_spin_orbit_eV": 0.0, "states_at_fermi_level_with_spin_orbit_per_eV_per_atom": 0.51, "dimensions_of_bonding": 3, "is_polar": false, "nearest_neighbours_Å": {"Ce–O": 2.28, "Ce–Bi": 3.68}, "neighbours": {"Ce1": "8 O at 2.44 Å [CeO₈ cube]", "Ce2": "4 O at 2.28 Å and 4 Bi at 3.68 Å", "Bi": "8 Ce at 3.68 Å", "O": "4 Ce (2 at 2.28 and 2 at 2.44 Å)"}, "shortest_distances_of_other_pairs_Å": {"Ce–Ce": 3.78, "Bi–Bi": 3.98}, "lowest_mixture_of_other_formulas": [{"formula": "Ce2O3", "space_group": "Ia-3", "share_of_atoms": 0.625, "formation_energy_eV_per_atom": -3.795, "structure_is_from": "the Materials Project"}, {"formula": "Ce2BiO2", "space_group": "I4/mmm", "share_of_atoms": 0.312, "formation_energy_eV_per_atom": -2.964, "structure_is_from": "the Materials Project"}, {"formula": "Bi", "share_of_atoms": 0.062}], "energy_above_that_mixture_meV_per_atom": 2}, "structure": {"cell": {"a": 3.978, "c": 9.824}, "sites": [["Ce", "1a", 0, 0, 0], ["Ce", "2h", 0.5, 0.5, 0.2578], ["Bi", "1b", 0, 0, 0.5], ["O", "4i", 0, 0.5, 0.1439]], "relaxed_in": "r²SCAN+U (U = 1 eV on Ce)", "before_relaxation": {"source": "a calculated one from the Alexandria database", "space_group": "P4/mmm", "cell": {"a": 3.968, "c": 9.504}, "sites": [["Ce", "1a", 0, 0, 0], ["Ce", "2h", 0.5, 0.5, 0.2675], ["Bi", "1b", 0, 0, 0.5], ["O", "4i", 0, 0.5, 0.1487]]}}, "notes_on_the_results": {"notes": ["Through its 8 O, Ce1 shares edges with 12 Ce. Through its 4 O, Ce2 shares edges with 4 Ce, and corners with 4 Ce (Ce–O–Ce 121°). That count leaves out Bi.", "By learned potentials' estimate, a mixture with Ce₁₆O₂₇ (from the Materials Project, space group P1), which is not calculated here, lies about 10 meV per atom below the lowest calculated mixture of competing phases. That is too little for an estimate to count, so the energy above the hull may be too low. The estimate rests on a structure that a learned potential relaxed, and DFT didn't.", "The relaxed crystal is itself among the listed phases, one from Alexandria.", "The magnetic order is undecided, since the lowest states are too close to rank with confidence.", "Occupations of the f shells' natural orbitals, out of 1 for each spin, with U = 1 eV on Ce: Ce1, majority 0.65, 0.08, 0.03, 0.02 × 4 and minority 0.07, 0.02 × 6; Ce2, majority 0.79, 0.04 × 2, 0.03, 0.02, 0.01 × 2 and minority 0.04, 0.03 × 2, 0.02 × 2, 0.01 × 2.", "The electrons with a U may settle in several states, and this is the lowest that a search found in this cell. The orbitals with a U have less symmetry than the starting structure, and the atoms were free to follow. The moment on Ce is the spin alone, without the orbital moment, which opposes the spin and is usually larger.", "The crystal comes out as a metal with its U, which suits insulators: a U favours moments, and an order of charges or orbitals that would open a gap can be missed."]}, "run_times": {"relaxation_and_ground_state": ["The learned potential PET-MAD, first guess at the structure, which DFT may not use (8 atoms): 14 s on 4 vCPUs (Intel Xeon).", "r²SCAN+U single point, 20 runs: from 35 s (8 atoms, 32 k-points, spin-polarised, light settings) to 14 min (16 atoms, 64 k-points, spin-polarised, light settings) on 4 vCPUs (Intel Xeon), summing to 56 min.", "r²SCAN+U single point, 7 runs: from 26 s (16 atoms, 72 k-points, spin-polarised, light settings) to 9.8 min (32 atoms, 160 k-points, spin-polarised) on 16 vCPUs (Intel Xeon), summing to 17 min.", "r²SCAN+U search for the lowest filling of the orbitals, 3 runs (8 atoms, spin-polarised, light settings): from 34 s to 5.3 min (both of those: 18 k-points) on 4 vCPUs (Intel Xeon), summing to 10 min.", "r²SCAN+U relaxation, 7 runs (spin-polarised): from 2.8 min (8 atoms, 640 k-points, 7 steps) to 9.5 min (16 atoms, 320 k-points, 5 steps) on 16 vCPUs, summing to 40 min.", "r²SCAN+U single point with band energies (8 atoms, 640 k-points, bands at 264 k-points, spin-polarised): 2.1 min on 16 vCPUs (Intel Xeon).", "r²SCAN+U single point with density of states (8 atoms, 150 k-points, 1,200-point k-mesh for the density of states, spin-polarised): 40 s on 16 vCPUs (Intel Xeon).", "r²SCAN+U+SOC single point with density of states (8 atoms, 150 k-points, 1,200-point k-mesh for the density of states): 4.3 min on 16 vCPUs (Intel Xeon).", "Together these used 22 vCPU-hours."]}}